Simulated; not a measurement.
{"formula": "K7CaY2B15O30", "space_group": "R32", "property": "Bader charges", "method": {"name": "r²SCAN, with Bader's analysis of the density", "program": "our DFT code", "known_error": "In our tests on over 100 crystals, our DFT code's and VASP's mean charges of an element differed by 0.01 e in the median, and by about 0.3 e at most, in perchlorates, where our DFT code's match a calculation with all the electrons."}, "notes": ["Sites are numbered by element in the order of the structure's list, and are given only where an element's atoms differ by 0.05 e or more.", "A Bader charge is not an oxidation state: in a salt it's usually smaller, and in an alloy it also counts how the atoms share the space.", "Our own script averages the atoms' charges, and gives any maximum of the density on a bond between two like atoms of a non-metal or metalloid to those atoms.", "The remaining notes are on the crystal's structure and ground state.", "The gap in r²SCAN is typically 20 to 30% too narrow, by our tests."], "values": {"mean_charges_e": {"K": 0.89, "Ca": 1.65, "Y": 2.33, "B": 2.42, "O": -1.63}, "charges_of_unlike_sites_e": {"O1": -1.64, "O2": -1.65, "O3": -1.64, "O4": -1.6, "O5": -1.59}, "mean_basin_volumes_Å3": {"K": 20.8, "Ca": 12.5, "Y": 12.7, "B": 1.6, "O": 17.6}}, "structure": {"cell": {"a": 13.296, "c": 14.939}, "sites": [["K", "3a", 0, 0, 0], ["K", "9d", 0.4924, 0, 0], ["K", "9e", 0.4657, 0, 0.5], ["Ca", "3b", 0, 0, 0.5], ["Y", "6c", 0, 0, 0.2785], ["B", "9d", 0.7505, 0, 0], ["B", "18f", 0.0804, 0.5578, 0.2748], ["B", "18f", 0.0963, 0.8687, 0.1382], ["O", "18f", 0.0041, 0.8178, 0.0797], ["O", "18f", 0.0096, 0.4899, 0.204], ["O", "18f", 0.0321, 0.5951, 0.3394], ["O", "18f", 0.0589, 0.1425, 0.6129], ["O", "18f", 0.0578, 0.1628, 0.2027]], "relaxed_in": "r²SCAN", "starting_structure": "a measured one from the Crystallography Open Database"}, "ground_state": {"method": "r²SCAN", "program": "our DFT code", "energy_above_hull_meV_per_atom": 2, "magnetic_order": "none"}, "notes_on_the_results": {"notes": ["The basins leave out 4% of the cell, where the density is under 0.001 electrons per bohr³."]}, "run_times": {"this_property": ["Our DFT code, r²SCAN single point with Bader charges (55 atoms, 54 k-points): 40 s on 16 vCPUs (AMD EPYC)."]}}